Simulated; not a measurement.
{"subject": "Diffusion of S along the coincidence interface of Rh(111) with Ta-terminated WC-type TaN(0001)", "series": ["Solutes and the host's own atoms diffusing along the coincidence interface of Rh(111) with Ta-terminated WC-type TaN(0001), in which the moving element changes", "Diffusion of S along interfaces of Rh (fcc), in which the liner or cap changes"], "method": "Plane-wave PAW r²SCAN, at a cutoff of 510 eV, with no spin–orbit coupling, zero-point energy, tunnelling or entropy. The periodic cell has 187 sites and one defect, 10.7 Å from its images. Its size is fixed, as are the atoms at its second interface, 13.3 Å away through the Rh and 10.9 Å on the other side. The perfect crystal's cell has 108 sites, and meshes that are about as dense. A learned potential proposed the defect's forms and the hops between them, some of several atoms at once, from 4.5 Å into the Rh, where heights are negative, to 1.0 Å beyond the interface. The guest wasn't tried on the sites of the TaN or inside that, where it may lie lower. An optimiser of ours then relaxed on r²SCAN's forces the forms that might be lowest, and the forms and saddles of the lowest routes, aiming at 0.03 eV/Å, on 4 k-points and with a Gaussian smearing of 0.25 eV. Those runs had no spin. It passed by those of the host's hops that the potential, corrected by the case's DFT results, put about 0.3 eV or more under their route's top. For some lesser hop it found only a path that stays under the route's top, and no saddle. Hops in which atoms pass from site to site in a ring round the cell were left out. Each relaxed hop was traced from end to end, in steps that move no atom by more than about 1 Å, so a short one may have no points but its ends and its top. No frequencies were calculated. Each energy is a single point on 25 k-points, with a search for lower electronic states, extrapolated from a smearing of 0.15 eV. There the program solves a few k-points and interpolates to the rest, and the search's trials take a coarser mesh. The other methods are such single points on r²SCAN's deciding structures, on 25 k-points, scaled to their own volume of Rh: PBEsol (480 eV, lengths × 0.9943) and RPBE (480 eV, lengths × 1.0142). Lengths, charges and moments are r²SCAN's. A route is a chain of hops that carries S on without end, at least partly along the named direction, and its migration barrier is its highest point over that defect's lowest form. A guest and its vacancy or extra atom travel together, within about half the cell's width, so routes on which they part are left out. Each activation energy counts from the lowest state in its own cell, so where the interface binds the mover it can have a higher one than the crystal and still carry more. An activation energy adds the cost of forming that defect from the lowest state of S in the same cell, with the host's atoms taken from or given to the perfect crystal.", "known_errors": "In random cases without a gap, a second search, twice as hard and on another potential, changed the easiest direction's value by 0.03 eV on average (2% of the mean value), and by over 0.1 eV in 4 of 32, and the other direction's by 0.02 eV on average (1% of the mean value), and by over 0.1 eV in 3 of 32. In tests, mostly of metals' grain boundaries, a new search in a cell of about twice the area changed the easiest direction's value by 0.15 eV on average (8% of the mean value), and by over 0.1 eV in 7 of 12, and the other direction's by 0.13 eV on average (6% of the mean value), and by over 0.1 eV in 3 of 11. One ordered boundary or interface at 0 K isn't a real one, which is more disordered and has many routes.", "lab_check": "This sort missed its lab check, of activation energies along wires' interfaces. Differences between liners or caps were off by 0.39 eV, or 128% of their measured size. Real liners and caps are often amorphous, and ours are crystals.", "clean_interface": {"method": "r²SCAN", "surface_cells_of_wire_and_partner": [16, 13], "angle_between_their_shortest_lattice_vectors_deg": 13.9, "wire_strain_percent": 0, "partner_principal_strains_percent": [1.5, 1.5], "wire_thickness_A": 13.3, "partner_thickness_A": 10.9, "wire_atoms_in_a_full_layer": 16, "wire_atoms_added_at_the_interface": 0, "wires_outer_layers": [{"atoms": 16, "spacing_from_the_partners_first_layer_A": 2.23}], "pairs_across_the_interface": {"Rh-N": {"shortest_A": 3.6}, "Rh-Ta": {"shortest_A": 2.46, "within_3.74_A": {"pairs_per_nm2": 54.0, "mean_A": 2.97}}}, "work_of_separation_J_m2": 5.8, "work_of_parting_one_layer_within_the_wire_J_m2": 3.48, "found_by": "learned potentials' searches over translations and the number of the wire's atoms, with the lowest forms relaxed in r²SCAN. The orientation and termination were chosen, and the interface was kept sharp."}, "in_the_perfect_crystal": [{"defect": "S on a site", "searched": {"PET-MAD": {"starts": 5, "forms": 1}, "r²SCAN": {"forms": 1}}, "forms": [{"form": "A", "S": {"neighbours_A": {"Rh": [2.34, 2.34, 2.34, 2.34]}, "next_atom_beyond_those_A": 2.76, "Voronoi_volume_A3": 13.6, "from_the_nearest_Rh_site_A": 0.58, "Bader_charge_e": -0.33}, "over_the_lowest_form_eV": {"r²SCAN": 0.0}}], "lowest_form_over_the_lowest_state_of_S_here_eV": {"r²SCAN": 0.0, "PBEsol": 0.0, "RPBE": 0.0}}, {"defect": "S in place of Rh, with one Rh vacancy", "searched": {"PET-MAD": {"starts": 20, "forms": 13, "paths": 156}, "r²SCAN": {"forms": 2, "paths": 8, "further_tops_looked_at": 1}}, "forms": [{"form": "A", "S": {"neighbours_A": {"Rh": [2.31, 2.31, 2.32, 2.32]}, "next_atom_beyond_those_A": 2.85, "Voronoi_volume_A3": 15.9, "from_the_nearest_Rh_site_A": 0.9, "Bader_charge_e": -0.32}, "emptiest_Rh_site_before_it_was_emptied": {"neighbours_A": {"Rh": [2.69, 2.69, 2.69, 2.69, 2.69, 2.69, 2.69, 2.69, 2.69, 2.69, 2.69, 2.69]}, "next_atom_beyond_those_A": 3.8, "Voronoi_volume_A3": 13.7}, "nearest_atom_to_that_site_now_A": 1.79, "S_to_that_A": 1.79, "over_the_lowest_form_eV": {"r²SCAN": 0.0}}, {"form": "B", "S": {"neighbours_A": {"Rh": [2.29, 2.3, 2.43, 2.45]}, "next_atom_beyond_those_A": 2.74, "Voronoi_volume_A3": 14.9, "from_the_nearest_Rh_site_A": 0.53, "Bader_charge_e": -0.34}, "emptiest_Rh_site_before_it_was_emptied": {"neighbours_A": {"Rh": [2.69, 2.69, 2.69, 2.69, 2.69, 2.69, 2.69, 2.69, 2.69, 2.69, 2.69, 2.69]}, "next_atom_beyond_those_A": 3.8, "Voronoi_volume_A3": 13.7}, "nearest_atom_to_that_site_now_A": 2.56, "S_to_that_A": 2.56, "over_the_lowest_form_eV": {"r²SCAN": 0.26}}], "lowest_form_over_the_lowest_state_of_S_here_eV": {"r²SCAN": 1.12, "PBEsol": 1.4, "RPBE": 1.12}, "main_hops": [{"hop": 1, "between_forms": ["B", "A"], "atoms_that_move_A": [["S", 1.69]], "S_at_the_top": {"neighbours_A": {"Rh": [2.27, 2.32, 2.45, 2.57, 2.66, 2.82, 2.86]}, "next_atom_beyond_those_A": 2.94, "Voronoi_volume_A3": 15.0, "Bader_charge_e": -0.35}, "top_over_its_two_ends_eV": {"r²SCAN": [0.0, 0.26]}, "top_over_the_lowest_form_eV": {"r²SCAN": 0.26}}, {"hop": 2, "between_forms": ["B", "A"], "atoms_that_move_A": [["Rh", 2.6]], "Rh_at_the_top": {"neighbours_A": {"S": [2.23], "Rh": [2.47, 2.56, 2.64, 2.64, 2.84]}, "next_atom_beyond_those_A": 3.09, "Voronoi_volume_A3": 17.2, "Bader_charge_e": 0.13}, "top_over_its_two_ends_eV": {"r²SCAN": [0.79, 1.05]}, "top_over_the_lowest_form_eV": {"r²SCAN": 1.05}}], "lowest_route_in_any_direction": {"hops_in_a_repeat": 6, "repeat_A": 2.69, "highest_hop": 2, "migration_barrier_eV": {"r²SCAN": 1.05, "PBEsol": 1.11, "RPBE": 0.96}}}, {"defect": "S as an interstitial, or on a site beside an interstitial Rh atom", "searched": {"PET-MAD": {"starts": 45, "forms": 3, "paths": 24}, "r²SCAN": {"forms": 2, "paths": 1}}, "forms": [{"form": "A", "S": {"neighbours_A": {"Rh": [2.13, 2.13, 2.13, 2.13, 2.13, 2.13]}, "next_atom_beyond_those_A": 3.34, "Voronoi_volume_A3": 9.7, "from_the_nearest_Rh_site_A": 1.9, "Bader_charge_e": -0.2}, "over_the_lowest_form_eV": {"r²SCAN": 0.0}}, {"form": "B", "S": {"neighbours_A": {"Rh": [2.04, 2.04, 2.04, 2.04]}, "next_atom_beyond_those_A": 3.17, "Voronoi_volume_A3": 11.7, "from_the_nearest_Rh_site_A": 1.64, "Bader_charge_e": -0.05}, "over_the_lowest_form_eV": {"r²SCAN": 1.39}}], "lowest_form_over_the_lowest_state_of_S_here_eV": {"r²SCAN": 0.86, "PBEsol": 1.03, "RPBE": 0.73}, "main_hops": [{"hop": 1, "between_forms": ["B", "A"], "atoms_that_move_A": [["S", 1.64]], "S_at_the_top": {"neighbours_A": {"Rh": [2.01, 2.01, 2.02, 2.27]}, "next_atom_beyond_those_A": 2.66, "Voronoi_volume_A3": 10.9, "Bader_charge_e": -0.14}, "top_over_its_two_ends_eV": {"r²SCAN": [0.48, 1.87]}, "top_over_the_lowest_form_eV": {"r²SCAN": 1.87}}], "lowest_route_in_any_direction": {"hops_in_a_repeat": 2, "repeat_A": 2.69, "highest_hop": 1, "migration_barrier_eV": {"r²SCAN": 1.87, "PBEsol": 1.97, "RPBE": 1.74}}}], "at_the_interface": [{"defect": "S on a site", "searched": {"PET-MAD": {"starts": 28, "forms": 15}, "r²SCAN": {"forms": 3}}, "forms": [{"form": "A", "S": {"height_A": -1.62, "neighbours_A": {"Rh": [2.32, 2.36, 2.4, 2.44, 2.48, 2.51], "Ta": [2.56]}, "next_atom_beyond_those_A": 3.01, "Voronoi_volume_A3": 13.1, "from_the_nearest_Rh_site_A": 0.59, "Bader_charge_e": -0.58}, "over_the_lowest_form_eV": {"r²SCAN": 0.0}}, {"form": "B", "S": {"height_A": -1.62, "neighbours_A": {"Rh": [2.38, 2.41, 2.41, 2.44, 2.49, 2.5, 2.78, 3.0, 3.01], "Ta": [2.59]}, "next_atom_beyond_those_A": 3.56, "Voronoi_volume_A3": 13.0, "from_the_nearest_Rh_site_A": 0.41, "Bader_charge_e": -0.58}, "over_the_lowest_form_eV": {"r²SCAN": 0.03}}, {"form": "C", "S": {"height_A": -1.44, "neighbours_A": {"Rh": [2.34, 2.35, 2.36, 2.42, 2.5], "Ta": [2.54]}, "next_atom_beyond_those_A": 2.91, "Voronoi_volume_A3": 13.5, "from_the_nearest_Rh_site_A": 0.48, "Bader_charge_e": -0.57}, "over_the_lowest_form_eV": {"r²SCAN": 0.1}}], "lowest_form_over_the_lowest_state_of_S_here_eV": {"r²SCAN": 0.0, "PBEsol": 0.0, "RPBE": 0.0}}, {"defect": "S in place of Rh, with one Rh vacancy", "searched": {"PET-MAD": {"starts": 292, "forms": 299, "paths": 438}, "r²SCAN": {"forms": 15, "paths": 10, "further_tops_looked_at": 7}}, "forms": [{"form": "A", "S": {"height_A": -1.55, "neighbours_A": {"Rh": [2.21, 2.23, 2.24, 2.26, 2.46, 2.82], "Ta": [2.6]}, "next_atom_beyond_those_A": 3.28, "Voronoi_volume_A3": 13.0, "from_the_nearest_Rh_site_A": 0.62, "Bader_charge_e": -0.47}, "emptiest_Rh_site_before_it_was_emptied": {"height_A": -1.13, "neighbours_A": {"Ta": [2.48, 3.06, 3.14], "Rh": [2.61, 2.62, 2.69, 2.7, 2.71, 2.75, 2.76, 2.77, 2.8]}, "next_atom_beyond_those_A": 3.75, "Voronoi_volume_A3": 14.5}, "nearest_atom_to_that_site_now_A": 1.45, "S_to_that_A": 2.19, "host_atoms_well_off_their_sites": 8, "over_the_lowest_form_eV": {"r²SCAN": 0.0}}, {"form": "B", "S": {"height_A": -1.0, "neighbours_A": {"Rh": [2.16, 2.17, 2.19]}, "next_atom_beyond_those_A": 2.5, "Voronoi_volume_A3": 12.7, "from_the_nearest_Rh_site_A": 0.53, "Bader_charge_e": -0.65}, "emptiest_Rh_site_before_it_was_emptied": {"height_A": -1.13, "neighbours_A": {"Ta": [2.48, 3.06, 3.14], "Rh": [2.61, 2.62, 2.69, 2.7, 2.71, 2.75, 2.76, 2.77, 2.8]}, "next_atom_beyond_those_A": 3.75, "Voronoi_volume_A3": 14.5}, "nearest_atom_to_that_site_now_A": 1.61, "S_to_that_A": 2.34, "host_atoms_well_off_their_sites": 8, "over_the_lowest_form_eV": {"r²SCAN": 0.74}}, {"form": "C", "S": {"height_A": -1.51, "neighbours_A": {"Rh": [2.15, 2.17, 2.18, 2.23]}, "next_atom_beyond_those_A": 2.59, "Voronoi_volume_A3": 12.9, "from_the_nearest_Rh_site_A": 0.93, "Bader_charge_e": -0.43}, "emptiest_Rh_site_before_it_was_emptied": {"height_A": -1.08, "neighbours_A": {"Rh": [2.58, 2.66, 2.66, 2.69, 2.75, 2.75, 2.76, 2.79, 2.88], "Ta": [2.67, 2.69, 3.06]}, "next_atom_beyond_those_A": 3.8, "Voronoi_volume_A3": 14.4}, "nearest_atom_to_that_site_now_A": 1.5, "S_to_that_A": 4.36, "host_atoms_well_off_their_sites": 3, "over_the_lowest_form_eV": {"r²SCAN": 0.99}}], "main_hops": [{"hop": 1, "between_forms": ["B", "one that isn't listed"], "atoms_that_move_A": [["Rh", 1.49], ["Rh", 1.35], ["Rh", 1.27], ["Rh", 1.1]], "Rh_at_the_top": {"height_A": -1.13, "neighbours_A": {"S": [2.25], "Rh": [2.49, 2.52, 2.58, 2.64, 2.67], "Ta": [2.68, 2.79]}, "next_atom_beyond_those_A": 3.11, "Voronoi_volume_A3": 14.0, "Bader_charge_e": -0.28}, "top_over_the_lowest_form_eV": {"r²SCAN": 1.32}}, {"hop": 2, "between_forms": ["C", "B"], "atoms_that_move_A": [["S", 1.69], ["Rh", 0.89]], "S_at_the_top": {"height_A": -1.36, "neighbours_A": {"Rh": [2.16, 2.16, 2.19, 2.37, 2.6], "Ta": [2.59]}, "next_atom_beyond_those_A": 2.98, "Voronoi_volume_A3": 12.9, "Bader_charge_e": -0.47}, "top_over_its_two_ends_eV": {"r²SCAN": [0.39, 0.64]}, "top_over_the_lowest_form_eV": {"r²SCAN": 1.37}}], "lowest_route_along_[-101]": {"hops_in_a_repeat": 20, "repeat_A": {"[-101]": 10.75, "[1-21]": 0.0}, "highest_hop": 2, "migration_barrier_eV": {"r²SCAN": 1.37, "PBEsol": 1.35, "RPBE": 1.24}}, "lowest_route_along_[1-21]": {"hops_in_a_repeat": 20, "repeat_A": {"[-101]": 5.38, "[1-21]": 9.31}, "highest_hop": 2, "migration_barrier_eV": {"r²SCAN": 1.37, "PBEsol": 1.35, "RPBE": 1.24}}}, {"defect": "S as an interstitial, or on a site beside an interstitial Rh atom", "not_calculated": "The learned potential put this defect's forms, and any routes that it found, over 1 eV above another's."}], "result": {"in the perfect crystal": {"carried_in_r²SCAN_by": "S in place of Rh, with one Rh vacancy", "activation_energy_eV": {"r²SCAN": 2.17, "PBEsol": 2.51, "RPBE": 2.08}}, "along [-101]": {"carried_in_r²SCAN_by": "S in place of Rh, with one Rh vacancy", "activation_energy_eV": {"r²SCAN": 1.69, "PBEsol": 2.08, "RPBE": 1.55}}, "along [1-21]": {"carried_in_r²SCAN_by": "S in place of Rh, with one Rh vacancy", "activation_energy_eV": {"r²SCAN": 1.69, "PBEsol": 2.08, "RPBE": 1.55}}, "segregation_energy_eV_negative_if_bound": {"r²SCAN": -0.69, "PBEsol": -0.75, "RPBE": -0.58}, "easiest_top_over_the_lowest_state_in_the_perfect_crystal_eV": {"r²SCAN": 1.0, "PBEsol": 1.33, "RPBE": 0.97}, "easiest_direction_less_the_perfect_crystal_eV": {"r²SCAN": -0.48, "PBEsol": -0.43, "RPBE": -0.53}, "agreement": "The methods agree on the sign. In r²SCAN, PBEsol and RPBE the activation energy is lower along the interface. They span 0.10 eV, or 19% of the largest.", "with_the_segregation_energy_counted": {"about": "That difference plus the segregation energy is the change in the activation energy of the flux of S, while it's dilute and in equilibrium with the perfect crystal. A strongly bound one soon fills its sites, and then gains less.", "easiest_direction_less_the_perfect_crystal_eV": {"r²SCAN": -1.17, "PBEsol": -1.18, "RPBE": -1.11}, "agreement": "The methods agree on the sign. In r²SCAN, PBEsol and RPBE that flux has a lower activation energy along the interface. They span 0.07 eV, or 6% of the largest."}, "log10_rates": {"about": "The common logarithm of (kT/h) exp(−E/kT), per second, with that activation energy as E. The prefactor is assumed, and entropies and correlation are left out, so it may be off by a few powers of ten.", "at_100_C": {"easiest direction": {"r²SCAN": -9.9, "PBEsol": -15.2, "RPBE": -8.0, "spread": 7.2}, "perfect crystal": {"r²SCAN": -16.4, "PBEsol": -21.0, "RPBE": -15.2, "spread": 5.8}}, "at_400_C": {"easiest direction": {"r²SCAN": 0.5, "PBEsol": -2.4, "RPBE": 1.5, "spread": 3.9}, "perfect crystal": {"r²SCAN": -3.1, "PBEsol": -5.6, "RPBE": -2.4, "spread": 3.2}}}}, "structures": {"of": "S in place of Rh, with one Rh vacancy, at the interface, relaxed in r²SCAN", "cell_A": [[10.7495, 0.0, 0.0], [-5.3747, 9.3093, 0.0], [-5.3747, 3.1031, 24.1894]], "interface_at_z_A": 12.09, "symbols": "N N N N N N N N N N N N N Ta Ta Ta Ta Ta Ta Ta Ta Ta Ta Ta Ta Ta Rh Rh Rh Rh Rh Rh Rh Rh Rh Rh Rh Rh Rh Rh Rh Rh Ta Ta Ta Ta Ta Ta Ta Ta Ta Ta Ta Ta Ta N N N N N N N N N N N N N Ta Ta Ta Ta Ta Ta Ta Ta Ta Ta Ta Ta Ta N N N N N N N N N N N N N Ta Ta Ta Ta Ta Ta Ta Ta Ta Ta Ta Ta Ta Rh Rh Rh Rh Rh Rh Rh Rh Rh Rh Rh Rh Rh Rh Rh Rh Rh Rh Rh Rh Rh Rh Rh Rh Rh Rh Rh Rh Rh Rh Rh Rh Rh Rh Rh Rh Rh Rh Rh Rh Rh Rh Rh Rh Rh Rh Rh Rh Rh Rh Rh Rh Rh Rh Rh Rh Rh Rh Rh Rh Rh Rh Rh Rh Rh Rh Rh Rh Rh Rh Rh Rh Rh Rh Rh Rh Rh Rh S", "lowest_form_A": [[-4.19, 4.28, 20.4], [-6.25, 6.43, 20.37], [3.67, 3.55, 20.37], [2.47, 8.57, 20.37], [1.62, 5.72, 20.35], [0.8, 2.88, 20.37], [0.4, 10.71, 20.4], [-0.43, 7.85, 20.37], [-1.28, 5.03, 20.37], [-7.46, 11.48, 20.4], [-2.5, 10.01, 20.39], [-3.35, 7.15, 20.39], [-5.4, 9.31, 20.39], [-2.53, 3.9, 21.87], [-4.65, 5.93, 21.86], [5.28, 3.03, 21.87], [-6.62, 8.07, 21.86], [3.23, 5.2, 21.83], [-2.97, 11.68, 21.86], [-8.63, 10.22, 21.87], [1.27, 7.37, 21.83], [0.37, 4.59, 21.83], [-5.81, 11.04, 21.86], [-0.8, 9.49, 21.86], [-1.66, 6.72, 21.86], [-3.75, 8.82, 21.84], [0.38, 0.38, 0.05], [-6.38, 5.85, 24.04], [-7.96, 8.1, 24.03], [-3.88, 7.31, 0.05], [3.0, 0.16, 0.05], [-3.61, 5.72, 24.09], [-5.05, 8.05, 24.04], [-6.5, 10.25, 24.09], [0.36, 3.27, 24.04], [-1.03, 5.54, 24.03], [-2.44, 8.08, 24.04], [-3.77, 10.33, 24.04], [3.1, 3.51, 24.03], [1.62, 5.72, 23.97], [0.14, 8.04, 24.04], [-1.14, 10.49, 24.09], [-2.53, 3.86, 13.21], [-4.6, 6.01, 13.24], [5.34, 3.1, 13.15], [-6.6, 8.12, 13.15], [3.24, 5.26, 13.16], [2.46, 2.35, 13.22], [2.04, 10.28, 13.24], [1.14, 7.37, 13.21], [0.33, 4.5, 13.19], [-0.41, 1.66, 13.16], [-0.89, 9.52, 13.24], [-1.72, 6.71, 13.26], [-3.74, 8.83, 13.24], [-4.19, 4.3, 14.68], [4.49, 6.46, 14.66], [3.68, 3.59, 14.65], [2.43, 8.6, 14.66], [1.6, 5.72, 14.66], [0.79, 2.85, 14.67], [0.37, 10.75, 14.69], [-0.46, 7.88, 14.72], [-1.3, 5.01, 14.7], [-2.11, 2.15, 14.67], [-2.52, 10.02, 14.72], [-3.36, 7.16, 14.73], [-5.42, 9.31, 14.68], [-2.53, 3.82, 16.09], [-4.6, 5.96, 16.1], [5.33, 3.1, 16.08], [-6.66, 8.12, 16.07], [3.26, 5.25, 16.06], [2.44, 2.39, 16.09], [2.03, 10.27, 16.09], [1.2, 7.4, 16.08], [0.37, 4.53, 16.08], [-5.83, 10.98, 16.08], [-0.87, 9.55, 16.11], [-1.7, 6.68, 16.11], [-3.77, 8.83, 16.11], [-4.18, 4.29, 17.54], [-6.25, 6.44, 17.52], [3.69, 3.57, 17.52], [2.45, 8.59, 17.52], [1.62, 5.72, 17.51], [0.79, 2.86, 17.52], [0.38, 10.74, 17.54], [-0.45, 7.87, 17.54], [-1.28, 5.0, 17.53], [-7.48, 11.46, 17.53], [-2.52, 10.02, 17.54], [-3.35, 7.16, 17.55], [-5.42, 9.31, 17.53], [-2.52, 3.82, 18.98], [-4.59, 5.96, 18.97], [5.34, 3.09, 18.97], [-6.65, 8.11, 18.96], [3.27, 5.24, 18.95], [-2.93, 11.69, 18.97], [-8.71, 10.26, 18.98], [1.21, 7.39, 18.96], [0.38, 4.53, 18.95], [-5.82, 10.98, 18.97], [-0.85, 9.54, 18.98], [-1.69, 6.68, 18.97], [-3.76, 8.82, 18.98], [-3.74, 8.81, 2.25], [0.3, 1.88, 2.19], [-1.08, 4.18, 2.14], [-2.44, 6.47, 2.17], [-1.0, 8.77, 2.18], [3.02, 1.78, 2.18], [1.65, 4.16, 2.13], [0.29, 6.48, 2.12], [1.68, 8.83, 2.14], [5.7, 1.8, 2.14], [4.33, 4.11, 2.13], [2.98, 6.5, 2.13], [4.34, 8.86, 2.18], [8.37, 1.86, 2.14], [6.98, 4.14, 2.13], [5.62, 6.46, 2.18], [-2.38, 8.03, 4.37], [1.64, 1.04, 4.38], [0.31, 3.4, 4.36], [-1.04, 5.72, 4.35], [0.33, 8.01, 4.35], [4.35, 1.02, 4.35], [2.98, 3.36, 4.34], [1.65, 5.7, 4.33], [3.0, 8.02, 4.36], [7.04, 1.03, 4.34], [5.67, 3.36, 4.32], [4.31, 5.69, 4.34], [-5.09, 8.02, 4.38], [-1.04, 1.06, 4.37], [-2.38, 3.39, 4.33], [-3.74, 5.7, 4.34], [-1.01, 7.27, 6.56], [-2.37, 9.58, 6.55], [1.64, 2.6, 6.54], [0.33, 4.94, 6.55], [1.66, 7.25, 6.6], [0.33, 9.56, 6.55], [4.34, 2.6, 6.5], [2.98, 4.92, 6.53], [4.34, 7.22, 6.56], [2.99, 9.56, 6.58], [7.04, 2.58, 6.47], [5.7, 4.92, 6.49], [-3.7, 7.25, 6.54], [-5.07, 9.55, 6.56], [-1.03, 2.59, 6.53], [-2.35, 4.93, 6.51], [0.3, 6.47, 8.79], [-1.03, 8.85, 8.76], [2.97, 1.83, 8.72], [1.67, 4.12, 8.75], [3.0, 6.43, 8.78], [1.65, 8.83, 8.91], [5.7, 1.84, 8.64], [4.38, 4.18, 8.65], [-5.0, 6.46, 8.72], [4.34, 8.73, 8.76], [8.39, 1.85, 8.73], [-3.66, 4.16, 8.59], [-2.34, 6.47, 8.73], [-3.69, 8.79, 8.78], [0.29, 1.77, 8.73], [-0.99, 4.13, 8.7], [1.26, 5.38, 11.03], [-0.5, 7.79, 11.16], [3.37, 3.7, 11.1], [4.74, 6.43, 11.12], [2.47, 7.58, 11.11], [0.52, 10.22, 11.18], [6.83, 4.61, 11.14], [-3.33, 7.26, 11.14], [-7.56, 9.92, 11.02], [-1.53, 2.95, 10.99], [-1.41, 5.43, 11.06], [-2.43, 9.93, 11.14], [-5.07, 9.3, 11.05], [1.0, 2.68, 11.1], [0.05, 12.32, 10.55]], "top_of_the_easiest_route_A": [[-4.19, 4.28, 20.4], [-6.25, 6.43, 20.37], [3.67, 3.55, 20.37], [2.47, 8.57, 20.37], [1.62, 5.72, 20.35], [0.8, 2.88, 20.37], [0.4, 10.71, 20.4], [-0.43, 7.85, 20.37], [-1.28, 5.03, 20.37], [-7.46, 11.48, 20.4], [-2.5, 10.01, 20.39], [-3.35, 7.15, 20.39], [-5.4, 9.31, 20.39], [-2.53, 3.9, 21.87], [-4.65, 5.93, 21.86], [5.28, 3.03, 21.87], [-6.62, 8.07, 21.86], [3.23, 5.2, 21.83], [-2.97, 11.68, 21.86], [-8.63, 10.22, 21.87], [1.27, 7.37, 21.83], [0.37, 4.59, 21.83], [-5.81, 11.04, 21.86], [-0.8, 9.49, 21.86], [-1.66, 6.72, 21.86], [-3.75, 8.82, 21.84], [0.38, 0.38, 0.05], [-6.38, 5.85, 24.04], [-7.96, 8.1, 24.03], [-3.88, 7.31, 0.05], [3.0, 0.16, 0.05], [-3.61, 5.72, 24.09], [-5.05, 8.05, 24.04], [-6.5, 10.25, 24.09], [0.36, 3.27, 24.04], [-1.03, 5.54, 24.03], [-2.44, 8.08, 24.04], [-3.77, 10.33, 24.04], [3.1, 3.51, 24.03], [1.62, 5.72, 23.97], [0.14, 8.04, 24.04], [-1.14, 10.49, 24.09], [-2.5, 3.83, 13.15], [-4.63, 5.99, 13.2], [5.29, 3.08, 13.2], [-6.64, 8.1, 13.24], [3.28, 5.24, 13.23], [2.39, 2.45, 13.27], [2.09, 10.28, 13.2], [1.25, 7.39, 13.26], [0.37, 4.58, 13.25], [-0.46, 1.69, 13.19], [-0.89, 9.55, 13.17], [-1.7, 6.72, 13.18], [-3.81, 8.84, 13.26], [-4.18, 4.29, 14.65], [4.51, 6.44, 14.72], [3.68, 3.58, 14.71], [2.46, 8.6, 14.71], [1.62, 5.74, 14.72], [0.78, 2.88, 14.71], [0.38, 10.73, 14.66], [-0.46, 7.89, 14.66], [-1.29, 5.04, 14.66], [-2.1, 2.16, 14.68], [-2.53, 10.03, 14.7], [-3.36, 7.16, 14.68], [-5.42, 9.32, 14.71], [-2.52, 3.82, 16.07], [-4.59, 5.96, 16.09], [5.34, 3.1, 16.08], [-6.65, 8.12, 16.11], [3.27, 5.25, 16.11], [2.44, 2.39, 16.11], [2.03, 10.27, 16.09], [1.2, 7.41, 16.1], [0.37, 4.54, 16.1], [-5.83, 10.99, 16.1], [-0.87, 9.55, 16.08], [-1.7, 6.69, 16.08], [-3.76, 8.83, 16.11], [-4.17, 4.29, 17.53], [-6.24, 6.44, 17.54], [3.69, 3.57, 17.54], [2.45, 8.6, 17.54], [1.62, 5.73, 17.53], [0.79, 2.86, 17.54], [0.38, 10.74, 17.53], [-0.45, 7.88, 17.53], [-1.29, 5.02, 17.53], [-7.48, 11.46, 17.53], [-2.51, 10.02, 17.54], [-3.35, 7.16, 17.54], [-5.41, 9.31, 17.55], [-2.52, 3.82, 18.97], [-4.59, 5.96, 18.97], [5.34, 3.09, 18.98], [-6.64, 8.11, 18.97], [3.27, 5.24, 18.96], [-2.93, 11.68, 18.97], [-8.71, 10.26, 18.98], [1.21, 7.4, 18.96], [0.38, 4.53, 18.96], [-5.82, 10.98, 18.97], [-0.85, 9.54, 18.97], [-1.69, 6.68, 18.96], [-3.75, 8.82, 18.98], [-3.74, 8.81, 2.24], [0.3, 1.88, 2.17], [-1.08, 4.18, 2.13], [-2.45, 6.47, 2.17], [-1.01, 8.77, 2.17], [3.02, 1.78, 2.17], [1.65, 4.15, 2.13], [0.29, 6.46, 2.12], [1.68, 8.82, 2.13], [5.7, 1.8, 2.13], [4.32, 4.11, 2.13], [2.98, 6.49, 2.13], [4.34, 8.86, 2.17], [8.36, 1.86, 2.13], [6.98, 4.14, 2.13], [5.61, 6.45, 2.18], [-2.38, 8.01, 4.37], [1.64, 1.05, 4.37], [0.3, 3.38, 4.35], [-1.04, 5.69, 4.33], [0.32, 8.0, 4.33], [4.34, 1.03, 4.34], [2.98, 3.37, 4.35], [1.64, 5.69, 4.34], [2.99, 8.01, 4.34], [7.04, 1.03, 4.3], [5.66, 3.37, 4.32], [4.31, 5.69, 4.35], [-5.09, 8.02, 4.38], [-1.04, 1.05, 4.34], [-2.38, 3.38, 4.33], [-3.74, 5.69, 4.35], [-1.02, 7.21, 6.54], [-2.39, 9.58, 6.51], [1.64, 2.59, 6.56], [0.32, 4.9, 6.56], [1.64, 7.23, 6.55], [0.3, 9.56, 6.47], [4.33, 2.6, 6.5], [2.99, 4.92, 6.57], [4.34, 7.22, 6.56], [2.97, 9.55, 6.5], [7.03, 2.58, 6.46], [5.69, 4.92, 6.52], [-3.71, 7.24, 6.54], [-5.1, 9.57, 6.53], [-1.04, 2.57, 6.52], [-2.36, 4.91, 6.52], [0.32, 6.4, 8.76], [-1.04, 8.81, 8.64], [3.01, 1.84, 8.69], [1.69, 4.12, 8.8], [2.99, 6.49, 8.78], [1.6, 8.82, 8.7], [5.7, 1.83, 8.63], [4.37, 4.16, 8.71], [-5.03, 6.46, 8.74], [4.29, 8.78, 8.7], [8.36, 1.78, 8.64], [-3.68, 4.13, 8.64], [-2.36, 6.42, 8.78], [-3.76, 8.81, 8.66], [0.3, 1.76, 8.77], [-1.02, 4.05, 8.73], [1.73, 5.7, 11.11], [-0.11, 7.58, 11.14], [3.31, 3.58, 11.13], [4.49, 6.4, 11.15], [2.6, 8.28, 11.08], [6.09, 0.84, 11.07], [-4.96, 3.31, 10.74], [-3.54, 7.68, 11.0], [-5.69, 9.29, 11.16], [-2.09, 2.19, 11.16], [-0.97, 5.19, 11.08], [-3.44, 5.21, 11.03], [-3.29, 10.4, 11.12], [0.58, 3.16, 11.09], [-1.63, 9.07, 10.73]]}, "run_times": ["search for forms and paths on the learned potential PET-MAD, 21 runs (107 to 187 atoms): 2 to 2,167 s each on 8 vCPUs (AMD EPYC, Intel Xeon).", "search for forms and paths on the learned potential PET-MAD, 2 runs (186 to 188 atoms): 11,984 to 12,700 s each on 16 vCPUs (AMD EPYC).", "r²SCAN relaxations of forms, paths and saddles in the DFT code, 34 runs (186 to 187 atoms): 512 to 10,555 s each on 16 vCPUs (AMD EPYC, AMD EPYC 9755, Intel Xeon).", "r²SCAN single point, with a search for lower electronic states, in the DFT code, 15 runs (107 to 187 atoms): 36 to 134 s each on one H100.", "PBEsol stresses of the perfect crystal, for its lattice, in the DFT code (1 atoms): 6 s on 16 vCPUs (AMD EPYC).", "PBEsol single point, with a search for lower electronic states, in the DFT code, 8 runs (107 to 187 atoms): 23 to 58 s each on one H100.", "RPBE stresses of the perfect crystal, for its lattice, in the DFT code (1 atoms): 5 s on 16 vCPUs (AMD EPYC).", "RPBE single point, with a search for lower electronic states, in the DFT code, 8 runs (107 to 187 atoms): 24 to 63 s each on one H100.", "r²SCAN single point, with a search for lower electronic states, in the DFT code (187 atoms): 94 s on one H200.", "PBEsol single point, with a search for lower electronic states, in the DFT code, 2 runs (108 to 187 atoms): 21 to 45 s each on one H200.", "RPBE single point, with a search for lower electronic states, in the DFT code, 2 runs (108 to 187 atoms): 22 to 50 s each on one H200.", "r²SCAN relaxations of forms, paths and saddles in the DFT code, 18 runs (107 to 109 atoms): 94 to 2,979 s each on 8 vCPUs (AMD EPYC, Intel Xeon).", "r²SCAN single point, with a search for lower electronic states, in the DFT code, 2 runs (108 to 109 atoms): 360 to 570 s each on 16 vCPUs (AMD EPYC, Intel Xeon).", "PBEsol single point, with a search for lower electronic states, in the DFT code, 2 runs (108 to 109 atoms): 244 to 391 s each on 16 vCPUs (Intel Xeon).", "RPBE single point, with a search for lower electronic states, in the DFT code, 2 runs (108 to 109 atoms): 370 to 612 s each on 16 vCPUs (AMD EPYC, Intel Xeon)."]}